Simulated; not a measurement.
{"formula": "VN", "space_group": "P-6m2", "property": "orbital make-up of the electronic states", "method": {"name": "r²SCAN, with Löwdin's projections of the states", "program": "our DFT code", "known_error": "In our tests on 61 crystals, our DFT code and VASP agreed within 0.05 eV on a centre and 1 point on a share nine times in ten, but another choice of orbitals often changes a share by 10 to 60% of itself, and typically moves a centre by 0.1 eV, or by 0.3 for an early metal's d and 0.7 for a metal's p."}, "notes": ["Our DFT code projects the states on free atoms' orbitals, made orthogonal by Löwdin's method, and our own script averages over energy, so counts and shares are approximate.", "A shell's centre is the mean energy of the middle 80% of its filled states, over all its element's atoms, and its marks are the means around their 10% and 90% points. Its count includes its share of the bonds, so a formally empty shell has one too.", "What a shell has below the lowest energy that is counted, as in the 2s bands of N, O and F, is left out, so its count can be short.", "Energies are from the Fermi level, and states are counted down to −12 eV. A shell may have gaps between its marks, so its centre is a mean and needn't be a level. Weight in a distant band can pull a mark far out, and the centre too.", "Densities of states are of both spins, and are converged to about 5%, except beside narrow peaks and in dips. Those at the Fermi level are averaged over about 0.1 eV, so beside a steep edge they take in its tail.", "The rest of the states lies in shells that aren't named, such as most elements' outer s, or in no orbital, as between the atoms. Most metals' empty p shells aren't projected on, so their neighbours' counts and shares take in part of that weight."], "values": {"filled_shells": {"V 3d": {"electrons_per_atom": 3.5, "centre_eV": -2.86, "lower_mark_eV": -6.6, "upper_mark_eV": -0.6}, "N 2p": {"electrons_per_atom": 4.1, "centre_eV": -4.99, "lower_mark_eV": -7.1, "upper_mark_eV": -3.1}}, "states_at_the_fermi_level_per_eV_per_atom": 0.1, "mean_states_per_eV_per_atom_in_ranges_from_the_fermi_level": {"−1.5 to 0 eV": 0.55, "−0.3 to 0 eV": 0.17, "0 to 0.3 eV": 0.094, "0 to 1.5 eV": 0.3}, "shares_at_the_fermi_level_percent": {"V 3d": 91, "N 2p": 7, "the rest": 2}, "states_at_the_fermi_level_per_eV_per_atom_of_its_element": {"V 3d": 0.19, "N 2p": 0.013}}, "structure": {"cell": {"a": 2.727, "c": 2.634}, "sites": [["V", "1a", 0, 0, 0], ["N", "1d", "1/3", "2/3", 0.5]], "relaxed_in": "r²SCAN", "starting_structure": "a calculated one from the Materials Project"}, "ground_state": {"method": "r²SCAN", "program": "our DFT code", "energy_above_hull_meV_per_atom": 0, "magnetic_order": "none"}, "notes_on_the_results": {"notes": ["Within 1.5 eV of the Fermi level the density of states, per eV and atom and averaged over about 0.1 eV, is highest (1.08) at −0.95 eV. It stays above half of that from −1.13 to −0.38 eV. Within 1.5 eV of the Fermi level it is lowest (0.092) at +0.10 eV."]}, "run_times": {"this_property": ["Our DFT code, r²SCAN single point with density of states (2 atoms, 2,925 k-points, 19,600-point k-mesh for the density of states): 7 s on 4 vCPUs (AMD EPYC)."]}}